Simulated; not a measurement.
{"formula": "LiBiUS4", "space_group": "Imma", "property": "magnetic ground state among collinear orders", "method": {"name": "r²SCAN+rVV10", "program": "dft", "known_error": "On compounds of Ce, Yb and the actinides in our tests, it told rightly whether a magnet has a net moment or is an antiferromagnet in 29 of 41, and gave moments to 30 of 43 that have no magnetic order. Its competing phases and elements may have used any of our builds. Put on one zero, their energies agreed within 0.13 meV per atom in nine of ten, but about one magnetic run in fifty ended in another state."}, "notes": ["The moments are spins alone, and a site's is that within a sphere whose radius is about 0.4 of its atom's shortest bond.", "A label such as S1 counts that element's sites, in the structure's order.", "The values with spin–orbit coupling rest on a further run, with no atom moved and the spins started along c. All the others leave it out. A small change in an actinide's spin doesn't show that the coupling matters little.", "A partly filled 5f shell has several states in r²SCAN, and a calculation can end in one that is up to 0.1 eV per atom above the lowest, with another gap and another ranking of the magnetic orders.", "The moments on uranium are the spins alone, without the orbital moment, which opposes the spin and is usually as large or larger. The real moments on uranium, and their order, may be quite different, or they may vanish.", "The fillings of the 5f orbitals in these states weren't compared, so some of the difference between them may not be a coupling of the spins.", "r²SCAN puts the filled 5f levels of uranium too high and the empty ones too low, so the real gap may be much wider than r²SCAN's.", "With spin–orbit coupling a gap in r²SCAN+rVV10 is usually too narrow, so it needn't be nearer the real one than the gap without."], "caution": "Some of these results are doubtful; see the notes after them.", "values": {"magnetic_order": "antiferromagnetic", "kind_of_order_is_decided_in_this_method": true, "net_moment_μB_per_formula_unit": 0.0, "site_moments_μB": {"U": [1.91, -1.91], "S1": [0.04, -0.04], "S2": [0.04, -0.04]}, "with_spin_orbit": {"sizes_of_spin_moments_μB": {"U": 1.8}}, "without_it_on_the_same_k_points": {"sizes_of_spin_moments_μB": {"U": 1.91}}, "list_of_orders": [{"order": "the ground state's order (spins opposed in none of the U–U pairs at 4.04 Å and half at 6.90 Å)", "energy_meV_per_magnetic_atom": -58}, {"order": "spins opposed in half of the U–U pairs at 4.04 Å and half at 6.90 Å", "energy_meV_per_magnetic_atom": -54}, {"order": "spins opposed in all of the U–U pairs at 4.04 Å and half at 6.90 Å", "energy_meV_per_magnetic_atom": -51}, {"order": "parallel spins", "energy_meV_per_magnetic_atom": 0}]}, "structure": {"cell": {"a": 8.119, "b": 7.902, "c": 11.264}, "sites": [["Li", "4e", 0, 0.25, 0.6226], ["Bi", "4a", 0, 0, 0], ["U", "4c", 0.25, 0.25, 0.25], ["S", "8h", 0, 0.0179, 0.249], ["S", "8i", 0.2457, 0.25, 0.0117]], "relaxed_in": "r²SCAN+rVV10", "starting_structure": "a calculated one from the Alexandria database"}, "ground_state": {"method": "r²SCAN+rVV10", "program": "dft", "energy_above_hull_meV_per_atom": 27}, "notes_on_the_results": {"notes": ["By their coarse meshes of k-points, the list's energies can be several meV off.", "Spins are parallel out to 4.06 Å, and opposed in half of the U–U pairs at 6.88 Å and in all at 7.90 Å. The spins form alternating (011) layers, 6.5 Å apart.", "This is the lowest state found from eight collinear starts. The list's distances and energies, per U, are from rougher runs with fewer k-points, on the structure relaxed from parallel spins. With the two compared states relaxed and with the full k-points, this state lies 61 meV per U below parallel spins. The list leaves out further states, from +2.7 up. In the list, the state at 0 is a metal."]}}